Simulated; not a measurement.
{"material": "amorphous GaNbO₄ on 4H-SiC", "family": "amorphous insulators on GaN and silicon carbide", "design": {"channel": "4H-SiC", "host": "Nb", "guest": "Ga", "share": 0.5, "nitrogen": 0}, "what": "one periodic stack of amorphous GaNbO₄ and 4H-SiC(0001), with two interfaces", "formula": "Ga17Nb17C120H24O80Si120", "method": "Quenched from the melt with the learned potential PET-MAD, and partly relaxed in r²SCAN with the channel's inner planes held. The barriers use this stack's line-up, HSE06 edges for the channel, and dielectric-dependent PBE0 edges for the vibrating glass. The channel is two mirrored halves, whose backs are capped with hydrogen and face each other across a gap.", "check_against_measurements": {"summary": "Barriers for holes were compared with 18 photoemission values from three groups, mostly of simple oxides on GaN. A change of insulator within one group's values was 0.63 eV off, against 1.03 eV for predicting no change, but among the metal oxides alone it was hardly better than predicting no change. Barriers for electrons failed the same check (1.6 eV off, no better than no change), and oxynitrides, the interface's own dipole and the other properties are unchecked.", "properties": {"barrier for holes": {"bar": "missed, with an error in a change of 0.63 eV, where 0.5 was allowed and predicting no change gives 1.03", "least_change_taken_as_resolved": "0.65 eV"}}, "failed": {"barrier for electrons": "an error in a change of 1.63 eV, against a bar of 0.50 and 1.60 for predicting no change"}}, "known_limit": "Against 12 measured cases on GaN and SiC, ten of this method's conduction edges were within about 0.8 eV, as often high as low. MgO's was about 3 eV too low, and that of an oxide of Al and Ti 1.5 eV too high. So a change in the barrier for electrons between insulators was no better than predicting none.", "caveats": ["By our own rule, a cell is partly crystallised if its cations' strongest Bragg peak is over half a perfect crystal's. Glassy ones have 0.15 to 0.4 of it, and some lie between.", "The hybrid's gaps of these glasses can miss those of real films by about 2 eV either way. Silica's is 9.9 eV against a measured 8.9 (Afanas'ev and Stesmans, 2000), and MgO's barriers on GaN are 2.3 eV for holes and 0.1 for electrons, against a measured 1.2 and 2.8 (Supardan and colleagues, 2019)."], "quench_ps": 13.8, "partly_crystallised": false, "strongest_bragg_peak_of_the_cations": 0.471, "barriers_ev": {"electrons": 0.001, "holes": 2.495}, "r2scan_gap_at_one_k_point_ev": 1.702, "largest_force_left_ev_angstrom": 0.353, "structure_from_learned_potential": {"lattice_angstrom": [[9.228, 5.328, 0.0], [-9.228, 5.328, 0.0], [0.0, 0.0, 46.821]], "sites_fractional": [["Si", 0.9945, 0.5034, 0.5858], ["Si", 0.1668, 0.8364, 0.5859], ["Si", 0.0025, 0.006, 0.586], ["Si", 0.1653, 0.3326, 0.5853], ["Si", 0.3258, 0.6629, 0.5856], ["Si", 0.3319, 0.1677, 0.5849], ["Si", 0.4976, 0.5032, 0.5851], ["Si", 0.6644, 0.8353, 0.5866], ["Si", 0.5001, 0.0027, 0.5857], ["Si", 0.666, 0.3363, 0.5842], ["Si", 0.8312, 0.6715, 0.5831], ["Si", 0.8275, 0.1638, 0.5866], ["C", 0.1626, 0.667, 0.5721], ["C", 0.3334, 0.0015, 0.5722], ["C", 0.1667, 0.169, 0.571], ["C", 0.3295, 0.5003, 0.5715], ["C", 0.4957, 0.832, 0.573], ["C", 0.4988, 0.3353, 0.5721], ["C", 0.6643, 0.6703, 0.5717], ["C", 0.8321, 0.0006, 0.5726], ["C", 0.6656, 0.1687, 0.5718], ["C", 0.8318, 0.5032, 0.571], ["C", 0.0008, 0.8377, 0.5723], ["C", 0.9961, 0.3343, 0.574], ["Si", 0.1659, 0.6665, 0.5317], ["Si", 0.3334, 0.0001, 0.5318], ["Si", 0.1666, 0.1671, 0.5314], ["Si", 0.3326, 0.5, 0.5315], ["Si", 0.4991, 0.8328, 0.5321], ["Si", 0.4996, 0.3335, 0.5316], ["Si", 0.6661, 0.6677, 0.5315], ["Si", 0.8331, 1.0, 0.5321], ["Si", 0.6665, 0.1668, 0.5316], ["Si", 0.8335, 0.5004, 0.5311], ["Si", 0.0005, 0.8346, 0.5317], ["Si", 0.9991, 0.3334, 0.5324], ["C", 0.1667, 0.5, 0.5182], ["C", 0.3333, 0.8333, 0.5182], ["C", 0.1667, 1.0, 0.5182], ["C", 0.3333, 0.3333, 0.5182], ["C", 0.5, 0.6667, 0.5182], ["C", 0.5, 0.1667, 0.5182], ["C", 0.6667, 0.5, 0.5182], ["C", 0.8333, 0.8333, 0.5182], ["C", 0.6667, 1.0, 0.5182], ["C", 0.8333, 0.3333, 0.5182], ["C", 0.0, 0.6667, 0.5182], ["C", 0.0, 0.1667, 0.5182], ["Si", 0.1667, 0.5, 0.4777], ["Si", 0.3333, 0.8333, 0.4777], ["Si", 0.1667, 1.0, 0.4777], ["Si", 0.3333, 0.3333, 0.4777], ["Si", 0.5, 0.6667, 0.4777], ["Si", 0.5, 0.1667, 0.4777], ["Si", 0.6667, 0.5, 0.4777], ["Si", 0.8333, 0.8333, 0.4777], ["Si", 0.6667, 1.0, 0.4777], ["Si", 0.8333, 0.3333, 0.4777], ["Si", 0.0, 0.6667, 0.4777], ["Si", 0.0, 0.1667, 0.4777], ["C", 0.1667, 0.6667, 0.4643], ["C", 0.3333, 0.0, 0.4643], ["C", 0.1667, 0.1667, 0.4643], ["C", 0.3333, 0.5, 0.4643], ["C", 0.5, 0.8333, 0.4643], ["C", 0.5, 0.3333, 0.4643], ["C", 0.6667, 0.6667, 0.4643], ["C", 0.8333, 0.0, 0.4643], ["C", 0.6667, 0.1667, 0.4643], ["C", 0.8333, 0.5, 0.4643], ["C", 0.0, 0.8333, 0.4643], ["C", 0.0, 0.3333, 0.4643], ["Si", 0.1667, 0.6667, 0.424], ["Si", 0.3333, 0.0, 0.424], ["Si", 0.1667, 0.1667, 0.424], ["Si", 0.3333, 0.5, 0.424], ["Si", 0.5, 0.8333, 0.424], ["Si", 0.5, 0.3333, 0.424], ["Si", 0.6667, 0.6667, 0.424], ["Si", 0.8333, 0.0, 0.424], ["Si", 0.6667, 0.1667, 0.424], ["Si", 0.8333, 0.5, 0.424], ["Si", 0.0, 0.8333, 0.424], ["Si", 0.0, 0.3333, 0.424], ["C", 1.0, 0.5, 0.4106], ["C", 0.1667, 0.8333, 0.4106], ["C", 0.0, 0.0, 0.4106], ["C", 0.1667, 0.3333, 0.4106], ["C", 0.3333, 0.6667, 0.4106], ["C", 0.3333, 0.1667, 0.4106], ["C", 0.5, 0.5, 0.4106], ["C", 0.6667, 0.8333, 0.4106], ["C", 0.5, 1.0, 0.4106], ["C", 0.6667, 0.3333, 0.4106], ["C", 0.8333, 0.6667, 0.4106], ["C", 0.8333, 0.1667, 0.4106], ["Si", 1.0, 0.5, 0.3702], ["Si", 0.1667, 0.8333, 0.3702], ["Si", 0.0, 0.0, 0.3702], ["Si", 0.1667, 0.3333, 0.3702], ["Si", 0.3333, 0.6667, 0.3702], ["Si", 0.3333, 0.1667, 0.3702], ["Si", 0.5, 0.5, 0.3702], ["Si", 0.6667, 0.8333, 0.3702], ["Si", 0.5, 1.0, 0.3702], ["Si", 0.6667, 0.3333, 0.3702], ["Si", 0.8333, 0.6667, 0.3702], ["Si", 0.8333, 0.1667, 0.3702], ["C", 0.1667, 0.6667, 0.3567], ["C", 0.3333, 0.0, 0.3567], ["C", 0.1667, 0.1667, 0.3567], ["C", 0.3333, 0.5, 0.3567], ["C", 0.5, 0.8333, 0.3567], ["C", 0.5, 0.3333, 0.3567], ["C", 0.6667, 0.6667, 0.3567], ["C", 0.8333, 0.0, 0.3567], ["C", 0.6667, 0.1667, 0.3567], ["C", 0.8333, 0.5, 0.3567], ["C", 0.0, 0.8333, 0.3567], ["C", 0.0, 0.3333, 0.3567], ["H", 0.1667, 0.6667, 0.3339], ["H", 0.3333, 0.0, 0.3339], ["H", 0.1667, 0.1667, 0.3339], ["H", 0.3333, 0.5, 0.3339], ["H", 0.5, 0.8333, 0.3339], ["H", 0.5, 0.3333, 0.3339], ["H", 0.6667, 0.6667, 0.3339], ["H", 0.8333, 0.0, 0.3339], ["H", 0.6667, 0.1667, 0.3339], ["H", 0.8333, 0.5, 0.3339], ["H", 0.0, 0.8333, 0.3339], ["H", 0.0, 0.3333, 0.3339], ["Si", 0.0018, 0.5021, 0.9997], ["Si", 0.1675, 0.8395, 0.9991], ["Si", 0.0008, 0.0025, 0.0002], ["Si", 0.1685, 0.3397, 0.0006], ["Si", 0.334, 0.6733, 0.0], ["Si", 0.333, 0.1719, 0.0003], ["Si", 0.5018, 0.5064, 0.0004], ["Si", 0.669, 0.8371, 0.998], ["Si", 0.5008, 0.0097, 0.999], ["Si", 0.6657, 0.338, 0.9995], ["Si", 0.8326, 0.6681, 0.9991], ["Si", 0.8353, 0.171, 0.0004], ["C", 0.1668, 0.6718, 0.013], ["C", 0.3334, 0.005, 0.0134], ["C", 0.1665, 0.1707, 0.0135], ["C", 0.3355, 0.5069, 0.0136], ["C", 0.5023, 0.8406, 0.0118], ["C", 0.4996, 0.3375, 0.0136], ["C", 0.6677, 0.6713, 0.0132], ["C", 0.8339, 0.0021, 0.0129], ["C", 0.6672, 0.1719, 0.013], ["C", 0.8341, 0.5017, 0.0128], ["C", 0.9999, 0.8351, 0.0129], ["C", 0.0016, 0.3369, 0.0139], ["Si", 0.1665, 0.6677, 0.0535], ["Si", 0.3334, 0.0008, 0.0536], ["Si", 0.1666, 0.1672, 0.0538], ["Si", 0.3339, 0.5014, 0.0538], ["Si", 0.5007, 0.8348, 0.053], ["Si", 0.5, 0.3339, 0.0538], ["Si", 0.6669, 0.6677, 0.0534], ["Si", 0.8332, 0.9998, 0.0534], ["Si", 0.6664, 0.1676, 0.0535], ["Si", 0.8334, 0.5001, 0.0533], ["Si", 0.9999, 0.8333, 0.0534], ["Si", 0.0002, 0.3339, 0.0539], ["C", 0.1667, 0.5, 0.0671], ["C", 0.3333, 0.8333, 0.0671], ["C", 0.1667, 1.0, 0.0671], ["C", 0.3333, 0.3333, 0.0671], ["C", 0.5, 0.6667, 0.0671], ["C", 0.5, 0.1667, 0.0671], ["C", 0.6667, 0.5, 0.0671], ["C", 0.8333, 0.8333, 0.0671], ["C", 0.6667, 1.0, 0.0671], ["C", 0.8333, 0.3333, 0.0671], ["C", 0.0, 0.6667, 0.0671], ["C", 0.0, 0.1667, 0.0671], ["Si", 0.1667, 0.5, 0.1076], ["Si", 0.3333, 0.8333, 0.1076], ["Si", 0.1667, 1.0, 0.1076], ["Si", 0.3333, 0.3333, 0.1076], ["Si", 0.5, 0.6667, 0.1076], ["Si", 0.5, 0.1667, 0.1076], ["Si", 0.6667, 0.5, 0.1076], ["Si", 0.8333, 0.8333, 0.1076], ["Si", 0.6667, 1.0, 0.1076], ["Si", 0.8333, 0.3333, 0.1076], ["Si", 0.0, 0.6667, 0.1076], ["Si", 0.0, 0.1667, 0.1076], ["C", 0.1667, 0.6667, 0.121], ["C", 0.3333, 0.0, 0.121], ["C", 0.1667, 0.1667, 0.121], ["C", 0.3333, 0.5, 0.121], ["C", 0.5, 0.8333, 0.121], ["C", 0.5, 0.3333, 0.121], ["C", 0.6667, 0.6667, 0.121], ["C", 0.8333, 0.0, 0.121], ["C", 0.6667, 0.1667, 0.121], ["C", 0.8333, 0.5, 0.121], ["C", 0.0, 0.8333, 0.121], ["C", 0.0, 0.3333, 0.121], ["Si", 0.1667, 0.6667, 0.1613], ["Si", 0.3333, 0.0, 0.1613], ["Si", 0.1667, 0.1667, 0.1613], ["Si", 0.3333, 0.5, 0.1613], ["Si", 0.5, 0.8333, 0.1613], ["Si", 0.5, 0.3333, 0.1613], ["Si", 0.6667, 0.6667, 0.1613], ["Si", 0.8333, 0.0, 0.1613], ["Si", 0.6667, 0.1667, 0.1613], ["Si", 0.8333, 0.5, 0.1613], ["Si", 0.0, 0.8333, 0.1613], ["Si", 0.0, 0.3333, 0.1613], ["C", 1.0, 0.5, 0.1747], ["C", 0.1667, 0.8333, 0.1747], ["C", 0.0, 0.0, 0.1747], ["C", 0.1667, 0.3333, 0.1747], ["C", 0.3333, 0.6667, 0.1747], ["C", 0.3333, 0.1667, 0.1747], ["C", 0.5, 0.5, 0.1747], ["C", 0.6667, 0.8333, 0.1747], ["C", 0.5, 1.0, 0.1747], ["C", 0.6667, 0.3333, 0.1747], ["C", 0.8333, 0.6667, 0.1747], ["C", 0.8333, 0.1667, 0.1747], ["Si", 1.0, 0.5, 0.2151], ["Si", 0.1667, 0.8333, 0.2151], ["Si", 0.0, 0.0, 0.2151], ["Si", 0.1667, 0.3333, 0.2151], ["Si", 0.3333, 0.6667, 0.2151], ["Si", 0.3333, 0.1667, 0.2151], ["Si", 0.5, 0.5, 0.2151], ["Si", 0.6667, 0.8333, 0.2151], ["Si", 0.5, 1.0, 0.2151], ["Si", 0.6667, 0.3333, 0.2151], ["Si", 0.8333, 0.6667, 0.2151], ["Si", 0.8333, 0.1667, 0.2151], ["C", 0.1667, 0.6667, 0.2286], ["C", 0.3333, 0.0, 0.2286], ["C", 0.1667, 0.1667, 0.2286], ["C", 0.3333, 0.5, 0.2286], ["C", 0.5, 0.8333, 0.2286], ["C", 0.5, 0.3333, 0.2286], ["C", 0.6667, 0.6667, 0.2286], ["C", 0.8333, 0.0, 0.2286], ["C", 0.6667, 0.1667, 0.2286], ["C", 0.8333, 0.5, 0.2286], ["C", 0.0, 0.8333, 0.2286], ["C", 0.0, 0.3333, 0.2286], ["H", 0.1667, 0.6667, 0.2514], ["H", 0.3333, 0.0, 0.2514], ["H", 0.1667, 0.1667, 0.2514], ["H", 0.3333, 0.5, 0.2514], ["H", 0.5, 0.8333, 0.2514], ["H", 0.5, 0.3333, 0.2514], ["H", 0.6667, 0.6667, 0.2514], ["H", 0.8333, 0.0, 0.2514], ["H", 0.6667, 0.1667, 0.2514], ["H", 0.8333, 0.5, 0.2514], ["H", 0.0, 0.8333, 0.2514], ["H", 0.0, 0.3333, 0.2514], ["O", 0.8041, 0.1417, 0.6214], ["O", 0.1791, 0.6811, 0.6787], ["O", 0.4352, 0.4024, 0.8126], ["O", 0.6408, 0.5242, 0.6676], ["O", 0.493, 0.879, 0.916], ["O", 0.9471, 0.7426, 0.8571], ["Nb", 0.6554, 0.9948, 0.6461], ["Ga", 0.1385, 0.305, 0.8934], ["O", 0.2121, 0.4243, 0.8618], ["Nb", 0.1838, 0.1516, 0.6476], ["O", 0.9563, 0.2159, 0.7598], ["O", 0.8231, 0.6581, 0.9649], ["Ga", 0.3356, 0.3574, 0.9431], ["O", 0.6472, 0.0525, 0.8581], ["O", 0.3246, 0.6798, 0.9647], ["O", 0.9401, 0.6507, 0.6705], ["O", 0.606, 0.6608, 0.7767], ["Ga", 0.8501, 0.2265, 0.9307], ["O", 0.2371, 0.4799, 0.7751], ["Nb", 0.7918, 0.0136, 0.8701], ["O", 0.323, 0.1632, 0.6198], ["O", 0.6608, 0.8446, 0.6819], ["O", 0.1663, 0.0621, 0.8532], ["Ga", 0.3434, 0.8528, 0.9395], ["O", 0.6932, 0.2331, 0.9185], ["Nb", 0.6984, 0.5631, 0.7581], ["O", 0.7394, 0.5713, 0.9072], ["O", 0.0224, 0.1018, 0.6765], ["O", 0.6622, 0.8484, 0.6218], ["O", 0.1796, 0.8585, 0.9639], ["Ga", 0.4102, 0.2262, 0.7942], ["O", 0.3252, 0.0133, 0.9228], ["O", 0.3496, 0.8026, 0.7759], ["O", 0.6006, 0.5582, 0.719], ["O", 0.8119, 0.0551, 0.9129], ["O", 0.4294, 0.1059, 0.7681], ["O", 0.5709, 0.3827, 0.7673], ["O", 0.2163, 0.0342, 0.6768], ["O", 0.3968, 0.6452, 0.8238], ["O", 0.8793, 0.9761, 0.7244], ["Nb", 0.5336, 0.5968, 0.8139], ["Ga", 0.2756, 0.6391, 0.7532], ["O", 0.5028, 0.5055, 0.965], ["O", 0.6522, 0.3427, 0.9643], ["O", 0.4925, 0.3495, 0.9245], ["Nb", 0.1462, 0.0088, 0.9363], ["O", 0.8235, 0.666, 0.6183], ["Ga", 0.8872, 0.7346, 0.8195], ["O", 0.2081, 0.1633, 0.7919], ["O", 0.0448, 0.8903, 0.9064], ["O", 0.8199, 0.5294, 0.7257], ["O", 0.4936, 0.0251, 0.9639], ["O", 0.9847, 0.5238, 0.622], ["Ga", 0.6541, 0.8917, 0.9289], ["Nb", 0.1892, 0.4795, 0.8261], ["O", 0.4942, 0.5147, 0.6192], ["Nb", 0.515, 0.1901, 0.9312], ["Ga", 0.7778, 0.692, 0.8794], ["O", 0.004, 0.9137, 0.8051], ["Ga", 0.1579, 0.6779, 0.6392], ["O", 0.1782, 0.1954, 0.7333], ["O", 0.1842, 0.358, 0.9659], ["O", 0.7624, 0.3753, 0.6756], ["O", 0.1929, 0.6884, 0.9185], ["O", 0.7498, 0.1101, 0.6775], ["O", 0.519, 0.0121, 0.6205], ["Ga", 0.3816, 0.033, 0.6873], ["O", 0.4896, 0.1812, 0.8858], ["Nb", 0.1684, 0.5302, 0.937], ["O", 0.2922, 0.8933, 0.8623], ["O", 0.9921, 0.1609, 0.8687], ["O", 0.6841, 0.3588, 0.6191], ["O", 0.2938, 0.4719, 0.9178], ["O", 0.1733, 0.8329, 0.6206], ["O", 0.0256, 0.028, 0.6203], ["O", 0.0191, 0.3605, 0.9144], ["O", 0.3281, 0.1786, 0.9648], ["Ga", 0.5809, 0.6504, 0.6866], ["O", 0.0177, 0.498, 0.9649], ["O", 0.0737, 0.2718, 0.8124], ["O", 0.6732, 0.8321, 0.9634], ["O", 0.6971, 0.6545, 0.8383], ["O", 0.8369, 0.6232, 0.7869], ["Nb", 0.1323, 0.2722, 0.7683], ["O", 0.4583, 0.9269, 0.6714], ["Nb", 0.0242, 0.6706, 0.7084], ["Nb", 0.0546, 0.0826, 0.8263], ["O", 0.8362, 0.1677, 0.9664], ["O", 0.6259, 0.0235, 0.7364], ["O", 0.405, 0.6092, 0.6717], ["O", 0.035, 0.8397, 0.7194], ["O", 0.8417, 0.9664, 0.8346], ["Nb", 0.7982, 0.5198, 0.6436], ["O", 0.416, 0.7197, 0.7259], ["O", 0.4963, 0.2189, 0.7018], ["O", 0.3027, 0.3258, 0.6644], ["O", 0.1858, 0.1894, 0.9184], ["O", 0.4682, 0.1603, 0.825], ["Nb", 0.0596, 0.0363, 0.7097], ["O", 0.3159, 0.917, 0.7196], ["O", 0.2963, 0.6373, 0.6212], ["O", 0.0162, 0.0005, 0.965], ["O", 0.1082, 0.6056, 0.7344], ["Ga", 0.7315, 0.9968, 0.709], ["Nb", 0.646, 0.4048, 0.6995], ["Ga", 0.3386, 0.4852, 0.6404], ["O", 0.7156, 0.824, 0.8867], ["Ga", 0.371, 0.7456, 0.69], ["O", 0.1758, 0.3293, 0.6204], ["Nb", 0.4401, 0.9591, 0.751], ["Ga", 0.124, 0.8857, 0.8714], ["O", 0.0766, 0.5512, 0.8271], ["Nb", 0.4701, 0.0636, 0.8573], ["Ga", 0.6731, 0.522, 0.9432]]}, "structure_after_r2scan": {"lattice_angstrom": [[9.228, 5.328, 0.0], [-9.228, 5.328, 0.0], [0.0, 0.0, 46.821]], "sites_fractional": [["Si", 0.9957, 0.4996, 0.5856], ["Si", 0.1679, 0.8322, 0.586], ["Si", 0.0038, 0.0026, 0.5857], ["Si", 0.1679, 0.33, 0.5857], ["Si", 0.3282, 0.6596, 0.5857], ["Si", 0.3334, 0.1639, 0.5843], ["Si", 0.4993, 0.4991, 0.585], ["Si", 0.6658, 0.8322, 0.5855], ["Si", 0.501, 0.0011, 0.5853], ["Si", 0.6671, 0.3327, 0.5837], ["Si", 0.8325, 0.6671, 0.5838], ["Si", 0.8304, 0.1634, 0.5856], ["C", 0.1645, 0.664, 0.5721], ["C", 0.3337, 0.9979, 0.5719], ["C", 0.1678, 0.1663, 0.5711], ["C", 0.332, 0.4976, 0.5716], ["C", 0.4971, 0.8302, 0.573], ["C", 0.4999, 0.3321, 0.5718], ["C", 0.666, 0.6671, 0.5718], ["C", 0.8337, 0.9987, 0.5725], ["C", 0.667, 0.1661, 0.5713], ["C", 0.8329, 0.5002, 0.5709], ["C", 0.0013, 0.8338, 0.5725], ["C", 0.9989, 0.3321, 0.5738], ["Si", 0.1662, 0.666, 0.5317], ["Si", 0.3333, 0.9993, 0.5316], ["Si", 0.1669, 0.1667, 0.5314], ["Si", 0.3329, 0.4994, 0.5316], ["Si", 0.4991, 0.8324, 0.532], ["Si", 0.4997, 0.333, 0.5315], ["Si", 0.6664, 0.6671, 0.5315], ["Si", 0.8335, 0.9996, 0.5319], ["Si", 0.6667, 0.1664, 0.5313], ["Si", 0.8336, 0.5001, 0.5311], ["Si", 0.0005, 0.8337, 0.5318], ["Si", 0.9998, 0.3331, 0.5322], ["C", 0.1667, 0.5, 0.5182], ["C", 0.3333, 0.8333, 0.5182], ["C", 0.1667, 1.0, 0.5182], ["C", 0.3333, 0.3333, 0.5182], ["C", 0.5, 0.6667, 0.5182], ["C", 0.5, 0.1667, 0.5182], ["C", 0.6667, 0.5, 0.5182], ["C", 0.8333, 0.8333, 0.5182], ["C", 0.6667, 1.0, 0.5182], ["C", 0.8333, 0.3333, 0.5182], ["C", 0.0, 0.6667, 0.5182], ["C", 0.0, 0.1667, 0.5182], ["Si", 0.1667, 0.5, 0.4777], ["Si", 0.3333, 0.8333, 0.4777], ["Si", 0.1667, 1.0, 0.4777], ["Si", 0.3333, 0.3333, 0.4777], ["Si", 0.5, 0.6667, 0.4777], ["Si", 0.5, 0.1667, 0.4777], ["Si", 0.6667, 0.5, 0.4777], ["Si", 0.8333, 0.8333, 0.4777], ["Si", 0.6667, 1.0, 0.4777], ["Si", 0.8333, 0.3333, 0.4777], ["Si", 0.0, 0.6667, 0.4777], ["Si", 0.0, 0.1667, 0.4777], ["C", 0.1667, 0.6667, 0.4643], ["C", 0.3333, 0.0, 0.4643], ["C", 0.1667, 0.1667, 0.4643], ["C", 0.3333, 0.5, 0.4643], ["C", 0.5, 0.8333, 0.4643], ["C", 0.5, 0.3333, 0.4643], ["C", 0.6667, 0.6667, 0.4643], ["C", 0.8333, 0.0, 0.4643], ["C", 0.6667, 0.1667, 0.4643], ["C", 0.8333, 0.5, 0.4643], ["C", 0.0, 0.8333, 0.4643], ["C", 0.0, 0.3333, 0.4643], ["Si", 0.1667, 0.6667, 0.424], ["Si", 0.3333, 0.0, 0.424], ["Si", 0.1667, 0.1667, 0.424], ["Si", 0.3333, 0.5, 0.424], ["Si", 0.5, 0.8333, 0.424], ["Si", 0.5, 0.3333, 0.424], ["Si", 0.6667, 0.6667, 0.424], ["Si", 0.8333, 0.0, 0.424], ["Si", 0.6667, 0.1667, 0.424], ["Si", 0.8333, 0.5, 0.424], ["Si", 0.0, 0.8333, 0.424], ["Si", 0.0, 0.3333, 0.424], ["C", 1.0, 0.5, 0.4106], ["C", 0.1667, 0.8333, 0.4106], ["C", 0.0, 0.0, 0.4106], ["C", 0.1667, 0.3333, 0.4106], ["C", 0.3333, 0.6667, 0.4106], ["C", 0.3333, 0.1667, 0.4106], ["C", 0.5, 0.5, 0.4106], ["C", 0.6667, 0.8333, 0.4106], ["C", 0.5, 1.0, 0.4106], ["C", 0.6667, 0.3333, 0.4106], ["C", 0.8333, 0.6667, 0.4106], ["C", 0.8333, 0.1667, 0.4106], ["Si", 1.0, 0.5, 0.3702], ["Si", 0.1667, 0.8333, 0.3702], ["Si", 0.0, 0.0, 0.3702], ["Si", 0.1667, 0.3333, 0.3702], ["Si", 0.3333, 0.6667, 0.3702], ["Si", 0.3333, 0.1667, 0.3702], ["Si", 0.5, 0.5, 0.3702], ["Si", 0.6667, 0.8333, 0.3702], ["Si", 0.5, 1.0, 0.3702], ["Si", 0.6667, 0.3333, 0.3702], ["Si", 0.8333, 0.6667, 0.3702], ["Si", 0.8333, 0.1667, 0.3702], ["C", 0.1667, 0.6667, 0.3567], ["C", 0.3333, 0.0, 0.3567], ["C", 0.1667, 0.1667, 0.3567], ["C", 0.3333, 0.5, 0.3567], ["C", 0.5, 0.8333, 0.3567], ["C", 0.5, 0.3333, 0.3567], ["C", 0.6667, 0.6667, 0.3567], ["C", 0.8333, 0.0, 0.3567], ["C", 0.6667, 0.1667, 0.3567], ["C", 0.8333, 0.5, 0.3567], ["C", 0.0, 0.8333, 0.3567], ["C", 0.0, 0.3333, 0.3567], ["H", 0.1667, 0.6667, 0.3339], ["H", 0.3333, 0.0, 0.3339], ["H", 0.1667, 0.1667, 0.3339], ["H", 0.3333, 0.5, 0.3339], ["H", 0.5, 0.8333, 0.3339], ["H", 0.5, 0.3333, 0.3339], ["H", 0.6667, 0.6667, 0.3339], ["H", 0.8333, 0.0, 0.3339], ["H", 0.6667, 0.1667, 0.3339], ["H", 0.8333, 0.5, 0.3339], ["H", 0.0, 0.8333, 0.3339], ["H", 0.0, 0.3333, 0.3339], ["Si", 0.0009, 0.4986, 0.9999], ["Si", 0.1667, 0.8361, 0.9998], ["Si", 0.9999, 0.9992, 0.0006], ["Si", 0.1682, 0.3365, 0.0009], ["Si", 0.3336, 0.67, 0.0003], ["Si", 0.3324, 0.1682, 0.0007], ["Si", 0.502, 0.5027, 0.0004], ["Si", 0.6667, 0.833, 0.9997], ["Si", 0.5002, 0.0053, 0.9998], ["Si", 0.665, 0.334, 0.9998], ["Si", 0.8318, 0.6655, 0.9993], ["Si", 0.8338, 0.1663, 0.0004], ["C", 0.166, 0.6684, 0.0131], ["C", 0.3331, 0.002, 0.0136], ["C", 0.166, 0.1679, 0.0135], ["C", 0.3355, 0.504, 0.0135], ["C", 0.5006, 0.837, 0.0126], ["C", 0.4992, 0.3343, 0.0137], ["C", 0.6671, 0.6677, 0.0136], ["C", 0.8334, 0.9994, 0.0133], ["C", 0.6672, 0.1688, 0.0131], ["C", 0.8338, 0.4992, 0.0127], ["C", 0.9992, 0.8323, 0.0131], ["C", 0.0002, 0.333, 0.0137], ["Si", 0.1663, 0.667, 0.0536], ["Si", 0.3333, 0.0003, 0.0538], ["Si", 0.1664, 0.1668, 0.0538], ["Si", 0.3341, 0.501, 0.0538], ["Si", 0.5, 0.834, 0.0534], ["Si", 0.4998, 0.3333, 0.0538], ["Si", 0.6667, 0.6668, 0.0537], ["Si", 0.8334, 0.9995, 0.0537], ["Si", 0.6666, 0.1671, 0.0536], ["Si", 0.8334, 0.4995, 0.0533], ["Si", 0.9996, 0.8327, 0.0535], ["Si", 0.9999, 0.3331, 0.0538], ["C", 0.1667, 0.5, 0.0671], ["C", 0.3333, 0.8333, 0.0671], ["C", 0.1667, 1.0, 0.0671], ["C", 0.3333, 0.3333, 0.0671], ["C", 0.5, 0.6667, 0.0671], ["C", 0.5, 0.1667, 0.0671], ["C", 0.6667, 0.5, 0.0671], ["C", 0.8333, 0.8333, 0.0671], ["C", 0.6667, 1.0, 0.0671], ["C", 0.8333, 0.3333, 0.0671], ["C", 0.0, 0.6667, 0.0671], ["C", 0.0, 0.1667, 0.0671], ["Si", 0.1667, 0.5, 0.1076], ["Si", 0.3333, 0.8333, 0.1076], ["Si", 0.1667, 1.0, 0.1076], ["Si", 0.3333, 0.3333, 0.1076], ["Si", 0.5, 0.6667, 0.1076], ["Si", 0.5, 0.1667, 0.1076], ["Si", 0.6667, 0.5, 0.1076], ["Si", 0.8333, 0.8333, 0.1076], ["Si", 0.6667, 1.0, 0.1076], ["Si", 0.8333, 0.3333, 0.1076], ["Si", 0.0, 0.6667, 0.1076], ["Si", 0.0, 0.1667, 0.1076], ["C", 0.1667, 0.6667, 0.121], ["C", 0.3333, 0.0, 0.121], ["C", 0.1667, 0.1667, 0.121], ["C", 0.3333, 0.5, 0.121], ["C", 0.5, 0.8333, 0.121], ["C", 0.5, 0.3333, 0.121], ["C", 0.6667, 0.6667, 0.121], ["C", 0.8333, 0.0, 0.121], ["C", 0.6667, 0.1667, 0.121], ["C", 0.8333, 0.5, 0.121], ["C", 0.0, 0.8333, 0.121], ["C", 0.0, 0.3333, 0.121], ["Si", 0.1667, 0.6667, 0.1613], ["Si", 0.3333, 0.0, 0.1613], ["Si", 0.1667, 0.1667, 0.1613], ["Si", 0.3333, 0.5, 0.1613], ["Si", 0.5, 0.8333, 0.1613], ["Si", 0.5, 0.3333, 0.1613], ["Si", 0.6667, 0.6667, 0.1613], ["Si", 0.8333, 0.0, 0.1613], ["Si", 0.6667, 0.1667, 0.1613], ["Si", 0.8333, 0.5, 0.1613], ["Si", 0.0, 0.8333, 0.1613], ["Si", 0.0, 0.3333, 0.1613], ["C", 1.0, 0.5, 0.1747], ["C", 0.1667, 0.8333, 0.1747], ["C", 0.0, 0.0, 0.1747], ["C", 0.1667, 0.3333, 0.1747], ["C", 0.3333, 0.6667, 0.1747], ["C", 0.3333, 0.1667, 0.1747], ["C", 0.5, 0.5, 0.1747], ["C", 0.6667, 0.8333, 0.1747], ["C", 0.5, 1.0, 0.1747], ["C", 0.6667, 0.3333, 0.1747], ["C", 0.8333, 0.6667, 0.1747], ["C", 0.8333, 0.1667, 0.1747], ["Si", 1.0, 0.5, 0.2151], ["Si", 0.1667, 0.8333, 0.2151], ["Si", 0.0, 0.0, 0.2151], ["Si", 0.1667, 0.3333, 0.2151], ["Si", 0.3333, 0.6667, 0.2151], ["Si", 0.3333, 0.1667, 0.2151], ["Si", 0.5, 0.5, 0.2151], ["Si", 0.6667, 0.8333, 0.2151], ["Si", 0.5, 1.0, 0.2151], ["Si", 0.6667, 0.3333, 0.2151], ["Si", 0.8333, 0.6667, 0.2151], ["Si", 0.8333, 0.1667, 0.2151], ["C", 0.1667, 0.6667, 0.2286], ["C", 0.3333, 0.0, 0.2286], ["C", 0.1667, 0.1667, 0.2286], ["C", 0.3333, 0.5, 0.2286], ["C", 0.5, 0.8333, 0.2286], ["C", 0.5, 0.3333, 0.2286], ["C", 0.6667, 0.6667, 0.2286], ["C", 0.8333, 0.0, 0.2286], ["C", 0.6667, 0.1667, 0.2286], ["C", 0.8333, 0.5, 0.2286], ["C", 0.0, 0.8333, 0.2286], ["C", 0.0, 0.3333, 0.2286], ["H", 0.1667, 0.6667, 0.2514], ["H", 0.3333, 0.0, 0.2514], ["H", 0.1667, 0.1667, 0.2514], ["H", 0.3333, 0.5, 0.2514], ["H", 0.5, 0.8333, 0.2514], ["H", 0.5, 0.3333, 0.2514], ["H", 0.6667, 0.6667, 0.2514], ["H", 0.8333, 0.0, 0.2514], ["H", 0.6667, 0.1667, 0.2514], ["H", 0.8333, 0.5, 0.2514], ["H", 0.0, 0.8333, 0.2514], ["H", 0.0, 0.3333, 0.2514], ["O", 0.8102, 0.1441, 0.6208], ["O", 0.1765, 0.6555, 0.6768], ["O", 0.4613, 0.3563, 0.8148], ["O", 0.6269, 0.4689, 0.6682], ["O", 0.4884, 0.8805, 0.9164], ["O", 0.9737, 0.6965, 0.8592], ["Nb", 0.6619, 0.9918, 0.6429], ["Ga", 0.1443, 0.2969, 0.8942], ["O", 0.2116, 0.42, 0.8635], ["Nb", 0.1862, 0.1283, 0.6474], ["O", 0.9798, 0.1247, 0.7723], ["O", 0.8227, 0.6556, 0.965], ["Ga", 0.3381, 0.3481, 0.9438], ["O", 0.6568, 0.0107, 0.8611], ["O", 0.3241, 0.6754, 0.9648], ["O", 0.9345, 0.6309, 0.6713], ["O", 0.6235, 0.6018, 0.7774], ["Ga", 0.855, 0.2129, 0.93], ["O", 0.2428, 0.434, 0.7748], ["Nb", 0.8128, 0.9847, 0.8718], ["O", 0.3269, 0.1537, 0.6192], ["O", 0.6743, 0.7637, 0.6935], ["O", 0.1597, 0.017, 0.8542], ["Ga", 0.3339, 0.8431, 0.9403], ["O", 0.6955, 0.2192, 0.9199], ["Nb", 0.7181, 0.504, 0.7601], ["O", 0.7528, 0.5376, 0.9084], ["O", 0.0275, 0.0683, 0.6769], ["O", 0.6649, 0.8441, 0.6214], ["O", 0.1783, 0.8527, 0.9644], ["Ga", 0.4385, 0.1798, 0.7957], ["O", 0.323, 0.006, 0.9233], ["O", 0.3522, 0.7502, 0.7737], ["O", 0.5776, 0.4729, 0.7236], ["O", 0.8042, 0.0312, 0.9143], ["O", 0.4355, 0.054, 0.7675], ["O", 0.603, 0.3252, 0.7722], ["O", 0.2261, 0.0074, 0.6755], ["O", 0.4234, 0.6027, 0.8237], ["O", 0.9034, 0.9592, 0.7267], ["Nb", 0.559, 0.5501, 0.8153], ["Ga", 0.2671, 0.5836, 0.7524], ["O", 0.5048, 0.4972, 0.9649], ["O", 0.6518, 0.3355, 0.9645], ["O", 0.4901, 0.3363, 0.9237], ["Nb", 0.1419, 0.9989, 0.937], ["O", 0.8223, 0.6543, 0.619], ["Ga", 0.9209, 0.6813, 0.8208], ["O", 0.2382, 0.1188, 0.7907], ["O", 0.0471, 0.8715, 0.9075], ["O", 0.8253, 0.4929, 0.725], ["O", 0.4953, 0.0146, 0.9643], ["O", 0.986, 0.5144, 0.6215], ["Ga", 0.6431, 0.9131, 0.9359], ["Nb", 0.2097, 0.453, 0.8255], ["O", 0.4996, 0.5048, 0.6192], ["Nb", 0.5161, 0.1803, 0.931], ["Ga", 0.8023, 0.655, 0.8795], ["O", 0.0202, 0.8619, 0.8058], ["Ga", 0.1592, 0.6652, 0.6375], ["O", 0.1957, 0.1681, 0.7318], ["O", 0.1849, 0.3534, 0.966], ["O", 0.7819, 0.3531, 0.6739], ["O", 0.1905, 0.6786, 0.9187], ["O", 0.7473, 0.0467, 0.6783], ["O", 0.5195, 0.013, 0.6202], ["Ga", 0.3849, 0.9931, 0.6846], ["O", 0.4969, 0.1578, 0.8859], ["Nb", 0.1678, 0.5205, 0.9375], ["O", 0.3037, 0.8604, 0.8659], ["O", 0.0006, 0.1425, 0.8731], ["O", 0.6839, 0.3463, 0.6186], ["O", 0.2959, 0.4629, 0.9185], ["O", 0.1745, 0.8254, 0.6207], ["O", 0.0252, 0.0197, 0.6201], ["O", 0.0211, 0.3509, 0.9146], ["O", 0.327, 0.1714, 0.965], ["Ga", 0.5283, 0.5913, 0.7033], ["O", 0.0187, 0.4918, 0.965], ["O", 0.1311, 0.2464, 0.8164], ["O", 0.664, 0.8229, 0.9652], ["O", 0.7266, 0.6098, 0.8386], ["O", 0.8595, 0.5716, 0.788], ["Nb", 0.165, 0.2247, 0.7699], ["O", 0.4629, 0.8895, 0.6681], ["Nb", 0.0266, 0.6368, 0.707], ["Nb", 0.0628, 0.0358, 0.8242], ["O", 0.8285, 0.1526, 0.9661], ["O", 0.6338, 0.9663, 0.7382], ["O", 0.4029, 0.5782, 0.6731], ["O", 0.056, 0.8111, 0.7197], ["O", 0.8641, 0.9539, 0.8334], ["Nb", 0.7887, 0.5037, 0.6439], ["O", 0.4079, 0.6493, 0.7241], ["O", 0.5119, 0.1698, 0.7002], ["O", 0.3, 0.3002, 0.6648], ["O", 0.1868, 0.1794, 0.9193], ["O", 0.4831, 0.1027, 0.826], ["Nb", 0.0717, 0.0047, 0.7093], ["O", 0.3364, 0.8648, 0.716], ["O", 0.3026, 0.6325, 0.621], ["O", 0.0134, 0.9943, 0.9654], ["O", 0.1112, 0.5649, 0.732], ["Ga", 0.7352, 0.9355, 0.7099], ["Nb", 0.6507, 0.3613, 0.6978], ["Ga", 0.3449, 0.4658, 0.6412], ["O", 0.7561, 0.7979, 0.8831], ["Ga", 0.3663, 0.7158, 0.6891], ["O", 0.1801, 0.3227, 0.6208], ["Nb", 0.4479, 0.9104, 0.7502], ["Ga", 0.1365, 0.8542, 0.8748], ["O", 0.0938, 0.5207, 0.8202], ["Nb", 0.484, 0.0257, 0.8609], ["Ga", 0.6783, 0.5109, 0.9439]]}, "definitions": "The barrier for holes is the channel's valence edge less the insulator's, and that for electrons is the insulator's conduction edge less the channel's. By our own rule, the glass's valence edge passes over one filled level for every 20 anions, which in oxides usually puts it 0.2 to 0.7 eV under the highest, and with nitrogen can put it further. Its conduction edge passes over up to as many empty levels that are spread over fewer than ten atoms.", "run_times": ["r²SCAN and HSE06 on the channel's crystal (8 atoms): 8 s on 16 vCPUs (Intel Xeon).", "melt, quench and vibrations of the glass with PET-MAD, 6 runs (108 atoms): 2,127 to 2,762 s each on 4 vCPUs (AMD EPYC).", "r²SCAN relaxation of the glass in the DFT code, 6 runs (108 atoms): 172 to 820 s each on 16 vCPUs (AMD EPYC, Intel Xeon).", "levels of the glass in the DFT code, once with HSE06 and twice with dielectric-dependent PBE0, 6 runs (108 atoms): 312 to 695 s each on 16 vCPUs (AMD EPYC, Intel Xeon).", "melt and quench of the insulator on the channel with PET-MAD, 10 runs (282 atoms): 918 to 2,003 s each on 16 vCPUs (AMD EPYC, Intel Xeon).", "r²SCAN relaxation of the stack in the DFT code, 10 runs (378 atoms): 233 to 570 s each on 16 vCPUs (AMD EPYC, Intel Xeon)."]}